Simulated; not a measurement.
{"formula": "SrPd3AgAu", "space_group": "P-6m2", "property": "Bader charges", "method": {"name": "r²SCAN, with Bader's analysis of the density", "program": "our DFT code", "known_error": "In our tests on over 100 crystals, our DFT code's and VASP's mean charges of an element differed by 0.01 e in the median, and by about 0.3 e at most, in perchlorates, where our DFT code's match a calculation with all the electrons."}, "notes": ["A Bader charge is not an oxidation state: in a salt it's usually smaller, and in an alloy it also counts how the atoms share the space.", "Our own script averages the atoms' charges, and gives any maximum of the density on a bond between two like atoms of a non-metal or metalloid to those atoms.", "Electrons between the atoms, as in an electride, count as an atom's unless the density has a maximum there.", "The values leave out spin–orbit coupling."], "structure": {"cell": {"a": 5.511, "c": 4.478}, "sites": [["Sr", "1a", 0, 0, 0], ["Pd", "3k", 0.4999, 0.5001, 0.5], ["Ag", "1c", "1/3", "2/3", 0], ["Au", "1e", "2/3", "1/3", 0]], "relaxed_in": "r²SCAN", "starting_structure": "a calculated one from the Open Quantum Materials Database"}, "values": {"mean_charges_e": {"Sr": 1.47, "Pd": -0.3, "Ag": -0.08, "Au": -0.49}, "mean_basin_volumes_Å3": {"Sr": 18.4, "Pd": 20.0, "Ag": 18.1, "Au": 21.2}}, "ground_state": {"method": "r²SCAN", "program": "our DFT code", "energy_above_hull_meV_per_atom": 5, "magnetic_order": "none"}, "run_times": {"this_property": ["Our DFT code, r²SCAN single point with Bader charges (6 atoms, 891 k-points): 22 s on 4 vCPUs (AMD EPYC)."]}}